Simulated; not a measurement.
{"property": "core-level binding energies and their shifts (XPS)", "surface": "hydroxylated monoclinic ZrO₂(001), with 7.5 bridging OH per nm²", "species": "Hf(NMe2)4 (tetrakis(dimethylamido)hafnium), after a reaction on the surface. It has become C8H26HfN4 (with H2 from the slab, bonded to the surface's O). Within the slab 2 O–H bonds opened.", "structure_from": "r²SCAN+rVV10 in our DFT code relaxed it, after a search with a learned potential. That search was for the whole adsorbate and met this product on the way, so other products may lie lower, and the barrier to it wasn't calculated. In that functional it lies at -3.18 eV from the clean slab and the free adsorbate.", "series": ["Core levels of the products of the adsorption of Hf(NMe2)4 on monoclinic ZrO₂(001), changing how the surface is ended"], "slab": "The slab was cut from the bulk crystal, with 4 trilayers, of which the lowest is held. Water was split on it, at places that were sought with the learned potential PET-MAD and ranked in r²SCAN+rVV10. Its back has the same ending, which is held too. Here its cell has 40 H, 72 O, 32 Zr, Hf, 8 C and 4 N in all, on 1.07 nm², which makes 0.93 of the added species per nm².", "definition": "A binding energy is the energy that takes one electron out of that atom's core shell, with the other electrons relaxed and the nuclei held, as in the main line of an X-ray photoelectron spectrum (XPS). It counts from the clean face's vacuum level, with the substrate's own lines held where they are on the clean face, as spectra are aligned in practice. A measured spectrum counts from the sample's Fermi level, and so lies several eV lower, so it's the distances between the lines here, the substrate's included, that compare with one. A shift is this line less the other, so that a positive one is a higher binding energy. Its initial-state part is the change in the depth of the shell's Kohn–Sham level without a hole, and its final-state part is the rest, which is negative where the hole is better screened. Satellites, multiplets and vibrations are left out.", "method": "Plane-wave PAW DFT in VASP 6.6.1, in r²SCAN, HSE06 and PBEsol, all on that one structure, with a cutoff of 450 eV, real-space projectors, Gaussian smearing of 0.05 eV, the Γ point, and the Coulomb kernel cut off across the vacuum. The PAW files are H, O, Zr_sv, Hf_sv_GW, C and N_GW. Each energy is the difference of two self-consistent total energies, with and without the hole (ΔSCF). The hole is spherical and has no spin, and the rest of the core is frozen. The runs have no spin. The electron leaves the slab. Our own classical correction turns the thin slab, with a hole in every cell, into a thick solid with one hole. It treats the hole as a charge in a layered dielectric (after Komsa and Pasquarello, Phys. Rev. Lett. 110, 095505, 2013), whose permittivity is the slab's own answer to a field in r²SCAN. With a hole the bands' fillings are held, with few or no empty bands, so VASP's warnings of too few bands and of their order are expected. The energy is minimised until a step gains under 3 meV, or for at most 16 steps (twice, if those still gain over 30), in PBEsol from the ground state's orbitals, and then in each other functional from the last one's. That aims at the state which grows out of the ground state, though where the hole pulls an empty level down, electrons can drift into it. Charges are Bader's, from critic2, and count the hole's own. They're only a rough guide to a shift, since a hole makes its atom's basin swell, and the border between two atoms of one element moves easily. So a species' gain of Bader electrons overstates what the hole draws from the slab, most of all where its atom is bonded to the surface. A bond here is a distance within about 0.4 Å of the sum of two covalent radii.", "scale": "The calculation gives only differences, so each functional is made to match one measured line of each element, which no shift depends on: Hf 4f7/2 at 14.2 eV from the Fermi level in hafnium (as given by the X-Ray Data Booklet), with HSE06 made to match r²SCAN on HfCl4 gas instead; N 1s at 405.52 eV in NH3 gas (as given by Jana and Herbert, 2023); C 1s at 290.84 eV in CH4 gas (as given by Wang and Chong, 2025); O 1s at 539.9 eV in H2O gas (as given by Ozaki et al., 2016); Zr 3d5/2 at 178.8 eV from the Fermi level in zirconium (as given by the X-Ray Data Booklet), with HSE06 made to match r²SCAN on ZrCl4 gas instead. ", "known_errors": "Our lab check was on OH, water and small molecules on oxides, half of them on TiO₂. r²SCAN missed 14 measured shifts between two lines of one element in one sample by 0.30 eV on average, or 11% of their mean size (HSE06 by 0.31 eV and PBEsol by 0.29 eV), and by 1.1 at most, and had the right sign in 14 of the 14 of 0.2 eV or more. It missed 4 distances between lines of unlike elements by 0.34 eV on average, or 0.16% (HSE06 by 0.26 eV and PBEsol by 0.53 eV), and by 0.5 at most. That met our own marks. It had no case like this one, with such a species on this sort of substrate, so these values' errors may be larger. A transition metal's own line in a compound is less sure: r²SCAN missed 6 measured shifts of Ti, Cr, Fe and Co between gases by 0.45 eV on average, or 18% (HSE06 by 0.30 eV). The scale of Hf and Zr is set in a metallic crystal, and carries over to other materials less well. On such scales r²SCAN's binding energies of gases were off from measurements by -0.1 to +0.1 eV for Sn, -1.2 to -0.3 eV for Ti, -1.1 to -0.3 eV for Cr, +0.3 to +0.4 eV for Fe and +0.2 to +0.9 eV for Co (at most 0.3%), and no other element was tested. A distance between such a line and another element's has that error too, and shifts between like compounds should be surer. On the molecules by which we chose the PAW files, r²SCAN's shifts differed on average from those of all-electron PySCF, whose whole core relaxes, by 0.04 eV for Hf (2%; 3 molecules; 0.25 eV in the final-state part alone), 0.04 eV for N (1%; 8 molecules; 0.02 eV in the final-state part alone), 0.05 eV for C (1%; 10 molecules; 0.03 eV in the final-state part alone), 0.03 eV for O (2%; 8 molecules; 0.05 eV in the final-state part alone) and 0.05 eV for Zr (2%; 4 molecules; 0.05 eV in the final-state part alone). In tests on a few insulators and semiconductors, a line moved by 0.03 eV on average and 0.16 at most with the holes twice as far apart, at the same coverage (21 holes, in PBEsol); by 0.03 eV on average and 0.10 at most with a thicker slab (9 holes, in PBEsol); by 0.01 eV on average and 0.08 at most with a finer k-mesh (15 holes, in PBEsol); by 0.03 eV on average and 0.13 at most with a cutoff of 600 eV and exact projectors (9 holes, in r²SCAN). Between our thin slabs of one compound, the distance of the substrate's own lines from each other varies by up to about 0.4 eV (0.7 in SrTiO₃). No shift of a surface species from a free molecule was checked against measurements, and such a one also has the error of the face's vacuum level. The lines are for this coverage, and include the field of the species in the other cells. In three PBEsol tests outside metals, a quarter of the coverage moved a line by 0.14 to 0.37 eV, or 14 to 27% of the species' change to the vacuum level. A line also depends on its structure: bonds 0.02 Å shorter moved one molecule's Hf 4f by 0.22 eV.", "substrate": {"about": "Its own lines are of a hole on one atom near the clean slab's middle, which is only 5 Å under its outermost atoms, moved by their initial-state shifts to the mean of that element's atoms there.", "binding_energy_eV": {"Zr 3d5/2": {"r²SCAN": 186.62, "HSE06": 186.68, "PBEsol": 186.25}, "O 1s": {"r²SCAN": 535.02, "HSE06": 535.05, "PBEsol": 535.13}}, "standard_deviation_of_those_atoms'_levels_in_r²SCAN_eV": {"Zr": 0.03, "O": 0.14}, "electronic_permittivity_in_the_slab's_middle_in_r²SCAN": 4.6, "change_of_the_vacuum_level_from_the_clean_face's_in_r²SCAN_eV": -0.95}, "lines": [{"line": "Hf 4f7/2", "atom": "Hf1", "which_is": "Hf in C8H26HfN4, bonded to 4 N, and to 2 O of the surface", "atoms_like_it_with_itself": 1, "bond_lengths_ang": {"N": [2.06, 2.08, 2.4, 2.4], "surface O": [2.02, 2.31]}, "height_over_the_clean_face's_outermost_heavy_atom_ang": 1.7, "binding_energy_eV": {"r²SCAN": 20.86, "HSE06": 20.9, "PBEsol": 20.48}, "shifts": [{"from": "free Hf(NMe2)4's Hf bonded to 4 N", "eV": {"r²SCAN": 0.66, "HSE06": 0.72, "PBEsol": 0.56}, "initial-state_part_in_r²SCAN_eV": 1.62, "final-state_part_in_r²SCAN_eV": -0.96}], "in_r²SCAN": {"bader_charge_without_and_with_the_hole_e": [2.49, 2.52], "species'_gain_of_bader_electrons_with_the_hole": 0.3, "correction_for_the_hole's_images_already_included_eV": 3.55}}, {"line": "N 1s", "atom": "N2", "which_is": "N in C8H26HfN4, bonded to H, 2 C and Hf", "atoms_like_it_with_itself": 1, "bond_lengths_ang": {"H": [1.03], "C": [1.47, 1.48], "Hf": [2.4]}, "hydrogen_bonds": ["donated to O, 1.77 Å from the H"], "height_over_the_clean_face's_outermost_heavy_atom_ang": 1.9, "binding_energy_eV": {"r²SCAN": 404.54, "HSE06": 404.64, "PBEsol": 404.56}, "shifts": [{"from": "free Hf(NMe2)4's N bonded to 2 C and Hf", "eV": {"r²SCAN": 1.58, "HSE06": 1.64, "PBEsol": 1.43}, "initial-state_part_in_r²SCAN_eV": 2.15, "final-state_part_in_r²SCAN_eV": -0.57}], "in_r²SCAN": {"bader_charge_without_and_with_the_hole_e": [-1.25, -1.24], "species'_gain_of_bader_electrons_with_the_hole": 0.14, "correction_for_the_hole's_images_already_included_eV": 3.53}}, {"line": "N 1s", "atom": "N3", "which_is": "N in C8H26HfN4, bonded to H, 2 C and Hf", "atoms_like_it_with_itself": 1, "bond_lengths_ang": {"H": [1.02], "C": [1.48, 1.48], "Hf": [2.4]}, "height_over_the_clean_face's_outermost_heavy_atom_ang": 1.7, "binding_energy_eV": {"r²SCAN": 405.28, "HSE06": 405.4, "PBEsol": 405.24}, "shifts": [{"from": "free Hf(NMe2)4's N bonded to 2 C and Hf", "eV": {"r²SCAN": 2.32, "HSE06": 2.39, "PBEsol": 2.11}, "initial-state_part_in_r²SCAN_eV": 2.86, "final-state_part_in_r²SCAN_eV": -0.54}], "in_r²SCAN": {"bader_charge_without_and_with_the_hole_e": [-1.21, -1.22], "species'_gain_of_bader_electrons_with_the_hole": 0.12, "correction_for_the_hole's_images_already_included_eV": 3.5}}, {"line": "C 1s", "atom": "C4", "which_is": "C in C8H26HfN4, bonded to 3 H and N", "atoms_like_it_with_itself": 8, "bond_lengths_ang": {"H": [1.09, 1.1, 1.1], "N": [1.45]}, "height_over_the_clean_face's_outermost_heavy_atom_ang": 4.1, "binding_energy_eV": {"r²SCAN": 290.84, "HSE06": 290.9, "PBEsol": 290.78}, "shifts": [{"from": "free Hf(NMe2)4's C bonded to 3 H and N (the mean of 8 such atoms, at 290.92 eV in r²SCAN, which lie from 290.85 to 290.98)", "eV": {"r²SCAN": -0.07, "HSE06": -0.04, "PBEsol": -0.11}, "initial-state_part_in_r²SCAN_eV": 0.89, "final-state_part_in_r²SCAN_eV": -0.96}], "in_r²SCAN": {"bader_charge_without_and_with_the_hole_e": [0.44, -0.72], "species'_gain_of_bader_electrons_with_the_hole": 0.15, "range_of_the_like_atoms'_initial-state_shifts_from_this_one_eV": [-0.22, 0.24], "correction_for_the_hole's_images_already_included_eV": 3.8}}, {"line": "N 1s", "atom": "N5", "which_is": "N in C8H26HfN4, bonded to 2 C and Hf", "atoms_like_it_with_itself": 2, "bond_lengths_ang": {"C": [1.44, 1.45], "Hf": [2.08]}, "height_over_the_clean_face's_outermost_heavy_atom_ang": 2.8, "binding_energy_eV": {"r²SCAN": 402.65, "HSE06": 402.69, "PBEsol": 402.78}, "shifts": [{"from": "free Hf(NMe2)4's N bonded to 2 C and Hf", "eV": {"r²SCAN": -0.31, "HSE06": -0.31, "PBEsol": -0.35}, "initial-state_part_in_r²SCAN_eV": 0.63, "final-state_part_in_r²SCAN_eV": -0.94}], "in_r²SCAN": {"bader_charge_without_and_with_the_hole_e": [-1.28, -1.2], "species'_gain_of_bader_electrons_with_the_hole": 0.16, "range_of_the_like_atoms'_initial-state_shifts_from_this_one_eV": [0.0, 0.15], "correction_for_the_hole's_images_already_included_eV": 3.65}}, {"line": "O 1s", "atom": "O6", "which_is": "surface O bonded to 2 Zr, and to Hf of the species", "atoms_like_it_with_itself": 2, "bond_lengths_ang": {"Zr": [2.08, 2.25], "species Hf": [2.02]}, "height_over_the_clean_face's_outermost_heavy_atom_ang": 0.0, "binding_energy_eV": {"r²SCAN": 534.54, "HSE06": 534.56, "PBEsol": 534.68}, "shifts": [{"from": "the substrate's own line", "eV": {"r²SCAN": -0.48, "HSE06": -0.48, "PBEsol": -0.45}, "initial-state_part_in_r²SCAN_eV": -0.57, "final-state_part_in_r²SCAN_eV": 0.09}], "in_r²SCAN": {"bader_charge_without_and_with_the_hole_e": [-1.29, -0.8], "range_of_the_like_atoms'_initial-state_shifts_from_this_one_eV": [0.0, 0.32], "correction_for_the_hole's_images_already_included_eV": 3.34}}, {"line": "O 1s", "atom": "O7", "which_is": "surface O bonded to 2 Zr", "atoms_like_it_with_itself": 1, "bond_lengths_ang": {"Zr": [1.98, 2.03]}, "hydrogen_bonds": ["accepted from N, 1.77 Å from the H"], "height_over_the_clean_face's_outermost_heavy_atom_ang": -0.8, "binding_energy_eV": {"r²SCAN": 534.21, "HSE06": 534.18, "PBEsol": 534.35}, "shifts": [{"from": "the substrate's own line", "eV": {"r²SCAN": -0.82, "HSE06": -0.86, "PBEsol": -0.78}, "initial-state_part_in_r²SCAN_eV": -0.79, "final-state_part_in_r²SCAN_eV": -0.03}], "in_r²SCAN": {"bader_charge_without_and_with_the_hole_e": [-1.27, -0.79], "correction_for_the_hole's_images_already_included_eV": 3.23}}], "agreement_of_the_functionals": {"shifts_whose_sign_they_agree_on": 6, "shifts_whose_sign_they_disagree_on": 0, "other_shifts_within_0.1_eV_of_zero_in_one_or_more": 1, "their_mean_span": "0.13 eV, or 14% of the shifts' mean size"}, "clean_face's_top_atoms'_binding_energies_in_r²SCAN_eV": ["O bonded to H and 2 Zr, 0.0 Å deep: 536.23", "O bonded to 2 Zr, 0.3 Å deep: 534.55", "O bonded to 3 Zr, 1.8 Å deep: 534.93", "O bonded to 4 Zr, 2.6 Å deep: 535.42", "O bonded to H and 2 Zr, 0.7 Å deep: 536.41"], "structure": {"about": "In Å, with z along the outward normal. The atoms with lines are numbered, and the rest of the species and the slab's nearest atoms follow.", "cell_ang": [[10.255, 0.0, 0.0], [0.0, 10.464, 0.0], [0.0, 0.0, 27.0]], "atoms": ["Hf1 0.00 0.00 0.00", "N2 -2.12 1.10 0.21", "N3 2.18 -0.99 -0.04", "C4 -0.32 -1.89 2.43", "N5 -0.82 -1.55 1.12", "O6 0.06 1.12 -1.67", "O7 -2.50 1.48 -2.49", "H -2.44 1.09 -0.77", "H 2.44 -1.01 -1.02", "C 3.26 -0.24 0.63", "C 2.22 -2.40 0.44", "H 2.99 -0.10 1.68", "H 4.20 -0.79 0.55", "H 3.40 0.73 0.15", "H 3.17 -2.87 0.16", "H 1.38 -2.96 0.04", "H 2.14 -2.39 1.52", "C 1.54 2.49 0.99", "N 0.72 1.36 1.37", "C 0.41 1.43 2.78", "H 2.46 2.56 1.59", "H 1.85 2.42 -0.06", "H 1.00 3.44 1.12", "H -0.35 0.70 3.06", "H 0.02 2.43 3.05", "H 1.29 1.26 3.41", "C -1.95 2.54 0.49", "C -3.17 0.54 1.08", "H -1.23 2.96 -0.20", "H -1.62 2.68 1.52", "H -2.92 3.05 0.37", "H -3.45 -0.46 0.74", "H -2.80 0.46 2.10", "H -4.06 1.18 1.07", "C -1.87 -2.46 0.74", "H -2.36 -2.13 -0.18", "H -1.50 -3.48 0.56", "H -2.65 -2.53 1.52", "H 0.54 -1.27 2.71", "H -1.09 -1.75 3.21", "H 0.00 -2.94 2.48", "H -1.84 -3.17 -1.76", "Zr -1.26 0.10 -3.18", "Zr -4.15 2.58 -2.94", "Zr 0.87 2.61 -2.88", "O -0.30 3.88 -1.95", "H 3.34 -2.99 -2.07", "H -4.52 0.32 -1.40", "O -0.41 -1.35 -1.82", "O 2.15 -1.03 -3.40", "O 0.02 -4.05 -1.63", "H 0.55 -4.79 -1.31", "O 4.66 -1.52 -2.00", "H 3.41 2.30 -2.04", "O -5.09 1.04 -1.69", "O 0.29 1.16 -4.28", "O 2.76 1.64 -2.39", "O -2.43 -3.67 -2.34", "O 2.70 -3.61 -2.48", "O -2.03 0.71 -5.14", "Zr 3.94 -0.02 -3.21", "O -2.94 -1.14 -3.49", "O -2.94 4.18 -3.47", "Zr 0.84 -2.56 -2.90", "O -4.82 1.14 -4.30"]}, "run_times": ["the ground state of a slab in VASP, in PBEsol and then r²SCAN and then HSE06, with its answer to a field (157 atoms): 2,993 s on 16 vCPUs (AMD EPYC).", "a core hole of a slab in VASP, in PBEsol and then r²SCAN and then HSE06, 7 runs (157 atoms): 1,413 to 2,395 s each on 16 vCPUs (AMD EPYC, Intel Xeon)."]}